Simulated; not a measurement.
{"formula": "LaBN", "space_group": "Cmcm", "property": "plasma frequency and Fermi velocity", "method": {"name": "r²SCAN", "program": "The DFT code and BoltzTraP2 26.3.1", "known_error": "In our tests on 28 metals, its plasma frequencies missed the measured ones by 13% in the median and were mostly too high, most of all in the magnets Fe and FeSn, at 1.7 and 2.6 times the measured."}, "notes": ["BoltzTraP2 interpolated the bands from 399 irreducible k-points. The sums over the Fermi surface are at 300 K, without spin–orbit coupling. The plasma frequency is Drude's, unscreened. All electrons are taken to have one mean free path λ, which isn't calculated. Correlations that make electrons heavier are left out."], "structure": {"cell": {"a": 3.91, "b": 12.57, "c": 3.496}, "sites": [["La", "4c", 0, 0.1418, 0.25], ["B", "4c", 0, 0.4617, 0.25], ["N", "4c", 0, 0.3457, 0.25]], "relaxed_in": "r²SCAN", "starting_structure": "a calculated one, made by putting other elements into a structure from the Materials Project or the Crystallography Open Database and relaxing it with the learned potential PET-OMat"}, "values": {"plasma_frequency_eV": 4.31, "rms_fermi_velocity_1e5_m_per_s": 6.1, "resistivity_times_mean_free_path_1e-16_ohm_m2": 16.8, "lowest_plasma_frequency_eV": 2.54, "highest_plasma_frequency_eV": 5.66, "resistivity_times_mean_free_path_along_best_axis_1e-16_ohm_m2": 9.99, "resistivity_times_mean_free_path_along_worst_axis_1e-16_ohm_m2": 43.7}, "ground_state": {"method": "r²SCAN", "program": "dft", "energy_above_hull_meV_per_atom": 65, "magnetic_order": "none"}, "notes_on_the_results": {"notes": ["The plasma frequency is 5.66 eV along c, 4.16 along a and 2.54 along b, with a root mean square of 4.31. On their own k-mesh, these sums have 0.27 states per eV and atom at the Fermi level.", "The resistivity times λ is 9.99 × 10⁻¹⁶ Ω m² along c, 18.0 along a and 43.7 along b, with a harmonic mean of 16.8."]}, "run_times": {"this_property": ["r²SCAN single point with band energies, 2 runs (6 atoms, 480 k-points): 13 s (bands at 320 k-points) and 15 s (bands at 162 k-points) on 4 vCPUs (AMD EPYC).", "r²SCAN single point with band energies (6 atoms, 480 k-points, bands at 399 k-points): 8 s on 16 vCPUs (AMD EPYC).", "BoltzTraP2, band interpolation and Boltzmann transport, 2 runs (6 atoms, 4 bands): 4 s (162 irreducible k-points) and 5 s (399 irreducible k-points) on 4 vCPUs (Intel Xeon).", "Together these used 4.6 vCPU-minutes."]}}